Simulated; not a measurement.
{"formula": "BP", "space_group": "F-43m", "property": "Seebeck coefficient against doping and temperature", "of": {"carriers": "holes"}, "method": {"name": "Boltzmann equation at a constant relaxation time, on r²SCAN's bands with spin–orbit coupling", "program": "The DFT code and BoltzTraP2 26.3.1", "known_error": "In our only tests with gaps over 1 eV in r²SCAN, on three oxides and TiCoSb, whose gaps reach 2.2 eV, it fell short of all 14 measured coefficients, typically by a third."}, "notes": ["BoltzTraP2 interpolated the bands from 272 k-points that symmetry leaves distinct, and misses further points near the edges by about 2 meV.", "Each mass is that of one parabolic band with as many holes and the same conductivity or Seebeck coefficient.", "While one sign of carrier conducts, the coefficient depends on how the relaxation time changes with energy, and not on its length. The second set of values has scattering in proportion to the density of states, which in doped crystals missed measurements by more, nearly always falling short, and sometimes had the wrong sign.", "The highest power factor is sought among the dopings of 10¹⁷ to 10²¹ per cm³ that give the coefficient the carriers' own sign, and leave the Fermi level within 0.5 eV of the gap.", "Doping only moves the Fermi level in the static crystal's bands, which is crude at 10²¹ per cm³. Phonon drag and polarons are left out, and whether the crystal can be so doped or so heated isn't calculated.", "The remaining notes are on the crystal's structure and ground state.", "The gap in r²SCAN is typically 20 to 30% too narrow, by our tests."], "caution": "Some of these results are doubtful; see the notes after them.", "structure": {"cell": {"a": 4.537}, "sites": [["B", "4a", 0, 0, 0], ["P", "4c", 0.25, 0.25, 0.25]], "relaxed_in": "r²SCAN", "starting_structure": "a measured one from the Crystallography Open Database"}, "values": {"net_doping_per_cm3": [1e+18, 1e+19, 1e+20, 1e+21], "seebeck_coefficient_microvolt_per_K": {"300 K": [511, 316, 141, 37], "600 K": [606, 408, 217, 71], "900 K": [658, 461, 267, 101]}, "seebeck_coefficient_with_scattering_by_density_of_states_microvolt_per_K": {"300 K": [438, 250, 101, 23], "600 K": [549, 352, 171, 46], "900 K": [606, 409, 219, 68]}, "conductivity_over_relaxation_time_1e18_per_ohm_m_s": {"300 K": [0.072, 0.72, 7.3, 70], "600 K": [0.073, 0.73, 7.3, 70], "900 K": [0.072, 0.72, 7.2, 69]}, "undoped_seebeck_coefficient_microvolt_per_K": {"900 K": -38}, "undoped_seebeck_coefficient_with_scattering_by_density_of_states_microvolt_per_K": {"900 K": 88}, "undoped_conductivity_over_relaxation_time_1e18_per_ohm_m_s": {"900 K": 0.0033}, "undoped_carriers_of_each_sign_per_cm3": {"900 K": 2.2e+16}, "fermi_level_below_the_valence_band_top_eV": {"300 K": [-0.08, -0.02, 0.07, 0.31], "600 K": [-0.22, -0.1, 0.03, 0.3], "900 K": [-0.39, -0.21, -0.02, 0.29]}, "conductivity_mass_in_electron_masses": {"300 K": [0.39, 0.39, 0.38, 0.4], "600 K": [0.39, 0.39, 0.39, 0.4], "900 K": [0.39, 0.39, 0.39, 0.41]}, "seebeck_mass_in_electron_masses": {"300 K": [1.1, 1.2, 1.2, 1.2], "600 K": [1.2, 1.2, 1.2, 1.2], "900 K": [1.2, 1.2, 1.2, 1.2]}, "highest_power_factor_over_relaxation_time_1e10_W_per_m_K2_s": {"300 K": 15, "600 K": 41, "900 K": 73}, "doping_at_that_power_factor_per_cm3": {"300 K": 1e+20, "600 K": 3e+20, "900 K": 6e+20}, "seebeck_coefficient_at_that_power_factor_microvolt_per_K": {"300 K": 128, "600 K": 134, "900 K": 136}, "gap_of_these_bands_eV": 1.4}, "ground_state": {"method": "r²SCAN", "program": "dft", "energy_above_hull_meV_per_atom": 0, "magnetic_order": "none"}, "notes_on_the_results": {"notes": ["The bands have a gap of 1.40 eV, against a gap of 1.41 eV without spin–orbit coupling.", "Within 0.3 eV of their top, the valence bands have maxima at Γ (one valley, shared by 2 bands) and at Γ (one valley, 0.04 eV lower).", "The undoped values hang on the gap, and the coefficient above all on the assumption that electrons and holes have the same relaxation time. At 900 K the two sets disagree even in its sign, so the bands alone don't settle it. At 900 K they hold only for a perfect crystal, since a real one's defects can outnumber so few carriers. At 300 and 600 K the gap is too wide for the sums to give them."]}, "run_times": {"this_property": ["r²SCAN+SOC single point with band energies, 4 runs (2 atoms, 7×7×7 k-mesh): from 3 s (bands at 112 k-points) to 4 s (bands at 108 k-points) on 4 vCPUs, summing to 14 s.", "BoltzTraP2, band interpolation and Boltzmann transport (2 atoms, 10 bands, 272 irreducible k-points): 56 s on 4 vCPUs (AMD EPYC).", "BoltzTraP2, band interpolation and search for valleys (2 atoms, 10 bands, 272 irreducible k-points): 62 s on 4 vCPUs (AMD EPYC).", "Together these used 8.8 vCPU-minutes."]}}